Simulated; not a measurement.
{"formula": "Sr3Cu4Ga2", "space_group": "C2/m", "property": "relaxed structure and formation energy", "method": {"name": "r²SCAN", "program": "dft", "known_error": "On alloys and other crystals with few anions or none in our tests, it missed measured formation enthalpies by 0.05 eV per atom and volumes by 1.5% on average. Its competing phases and elements may have used any of our builds. Put on one zero, their energies agreed within 0.13 meV per atom in nine of ten, but about one magnetic run in fifty ended in another state."}, "notes": ["A learned potential took the relaxation's first steps, and DFT finished it. No distortion of lower symmetry was looked for, except any that an order of spins or orbitals brings, so the crystal may be unstable against one.", "The hull is built from a list of measured and predicted phases of these elements, in the same method. Most of those were relaxed by a learned potential and then loosely by DFT, which in a few left the potential's cell as it was.", "In our tests the cohesive energies of 22 transition metals missed by 0.4 eV per atom on average, and a compound carries its elements' errors in proportion.", "The states at the Fermi level are averaged over about 0.1 eV.", "A label such as Sr1 counts that element's sites, in the structure's order.", "The formation energy is relative to fcc Sr (ferromagnetic in r²SCAN, unlike the real metal; the moments lower that metal by about 8 meV per Sr atom), fcc Cu and α-Ga.", "Our list of phases has no other structure of this formula, so none was compared."], "values": {"formation_energy_eV_per_atom": -0.242, "energy_above_hull_meV_per_atom": 17, "cohesive_energy_eV_per_atom": 3.2, "band_gap_eV": 0.0, "states_at_fermi_level_per_eV_per_atom": 0.45, "unenhanced_sommerfeld_coefficient_mJ_per_K2_per_mol_of_atoms": 1.05, "density_g_per_cm3": 5.47, "volume_Å3_per_atom": 22.15, "magnetic_order": "none", "dimensions_of_bonding": 3, "is_polar": false, "nearest_neighbours_Å": {"Cu–Ga": 2.46, "Sr–Cu": 3.0}, "neighbours": {"Sr1": "8 Cu (2 at 3.00, 2 at 3.35 and 4 at 3.49 Å), 6 Ga (4 at 3.64 and 2 at 3.69 Å) and 4 Sr at 3.90 Å", "Sr2": "6 Cu (2 at 3.16, 3 at 3.18 and 1 at 3.29 Å), 4 Ga (1 at 3.32, 1 at 3.33 and 2 at 3.64 Å) and 5 Sr (1 at 3.71, 2 at 3.75 and 2 at 3.90 Å)", "Cu1": "2 Ga at 2.56 Å, 2 Cu at 2.61 and 2.77 Å and 6 Sr at 3.16 to 3.35 Å", "Cu2": "3 Ga (1 at 2.46 and 2 at 2.49 Å), 3 Cu (2 at 2.57 and 1 at 2.61 Å) and 4 Sr (1 at 3.00, 1 at 3.18 and 2 at 3.49 Å)", "Ga": "5 Cu (1 at 2.46, 2 at 2.49 and 2 at 2.56 Å) and 7 Sr at 3.32 to 3.69 Å"}, "lowest_mixture_of_other_formulas": [{"formula": "SrCu2Ga", "space_group": "R-3m", "share_of_atoms": 0.681, "formation_energy_eV_per_atom": -0.279, "structure_is_from": "the Materials Project"}, {"formula": "SrCu", "space_group": "P6_3/mmc", "share_of_atoms": 0.207, "formation_energy_eV_per_atom": -0.076, "structure_is_from": "the Materials Project"}, {"formula": "Sr8Ga7", "space_group": "P2_13", "share_of_atoms": 0.111, "formation_energy_eV_per_atom": -0.481, "structure_is_from": "the Materials Project"}], "energy_above_that_mixture_meV_per_atom": 17}, "structure": {"cell": {"a": 11.138, "b": 4.334, "c": 8.461, "beta": 102.55}, "sites": [["Sr", "2a", 0, 0, 0], ["Sr", "4i", 0.3764, 0, 0.6161], ["Cu", "4i", 0.0865, 0, 0.6446], ["Cu", "4i", 0.2487, 0, 0.9179], ["Ga", "4i", 0.326, 0, 0.2135]], "relaxed_in": "r²SCAN", "before_relaxation": {"source": "a calculated one from the Alexandria database", "space_group": "C2/m", "cell": {"a": 11.118, "b": 4.411, "c": 8.57, "beta": 103.34}, "sites": [["Sr", "2a", 0, 0, 0], ["Sr", "4i", 0.3774, 0, 0.6172], ["Cu", "4i", 0.0869, 0, 0.6417], ["Cu", "4i", 0.2528, 0, 0.918], ["Ga", "4i", 0.3192, 0, 0.2179]]}}, "notes_on_the_results": {"notes": ["The relaxed crystal is itself among the listed phases, one from Alexandria.", "No lower state came from starting with parallel or opposed spins."]}, "run_times": {"relaxation_and_ground_state": ["The learned potential PET-MAD, first guess at the structure, which DFT may not use (9 atoms): 16 s on 4 vCPUs (AMD EPYC).", "r²SCAN single point, 4 runs (9 atoms): from 12 s (192 k-points, light settings) to 22 s (48 k-points, spin-polarised) on 4 vCPUs (AMD EPYC), summing to 65 s.", "r²SCAN single point, 9 runs: from 9 s (9 atoms, 192 k-points, spin-polarised, light settings) to 15 s (18 atoms, 96 k-points, spin-polarised, light settings) on 16 vCPUs (AMD EPYC), summing to 1.8 min.", "r²SCAN relaxation (9 atoms, 200 k-points, 6 steps): 15 s on 16 vCPUs (AMD EPYC).", "r²SCAN single point with band energies (9 atoms, 240 k-points, bands at 347 k-points): 24 s on 16 vCPUs (AMD EPYC).", "Together these used 45 vCPU-minutes."]}}